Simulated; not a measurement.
{"formula": "MgPt6B3", "space_group": "Cm", "property": "plasma frequency and Fermi velocity", "method": {"name": "r²SCAN", "program": "The DFT code and BoltzTraP2 26.3.1", "known_error": "In our tests on 28 metals, its plasma frequencies missed the measured ones by 13% in the median and were mostly too high, most of all in the magnets Fe and FeSn, at 1.7 and 2.6 times the measured."}, "notes": ["BoltzTraP2 interpolated the bands from 1241 irreducible k-points. The sums over the Fermi surface are at 300 K, without spin–orbit coupling. The plasma frequency is Drude's, unscreened. All electrons are taken to have one mean free path λ, which isn't calculated. Correlations that make electrons heavier are left out."], "structure": {"cell": {"a": 5.579, "b": 9.461, "c": 5.433, "beta": 107.45}, "sites": [["Mg", "2a", 0, 0, 0], ["Pt", "2a", 0.4321, 0, 0.8713], ["Pt", "2a", 0.4964, 0, 0.3987], ["Pt", "4b", 0.224, 0.2632, 0.883], ["Pt", "4b", 0.4351, 0.3172, 0.4169], ["B", "2a", 0.156, 0, 0.4951], ["B", "4b", 0.0456, 0.3277, 0.1654]], "relaxed_in": "r²SCAN", "starting_structure": "a calculated one from the Alexandria database"}, "values": {"plasma_frequency_eV": 3.46, "rms_fermi_velocity_1e5_m_per_s": 5.08, "resistivity_times_mean_free_path_1e-16_ohm_m2": 22.8, "lowest_plasma_frequency_eV": 2.64, "highest_plasma_frequency_eV": 4.6, "resistivity_times_mean_free_path_along_best_axis_1e-16_ohm_m2": 13.6, "resistivity_times_mean_free_path_along_worst_axis_1e-16_ohm_m2": 37.9}, "ground_state": {"method": "r²SCAN", "program": "dft", "energy_above_hull_meV_per_atom": 32, "magnetic_order": "none"}, "notes_on_the_results": {"notes": ["The plasma frequency is 4.60 eV at 12° from the normal to the ab plane, 2.79 along b and 2.64 at 12° from a, with a root mean square of 3.46. On their own k-mesh, these sums have 0.24 states per eV and atom at the Fermi level.", "The resistivity times λ is 13.6 × 10⁻¹⁶ Ω m² at 12° from the normal to the ab plane, 31.9 along b and 37.9 at 12° from a, with a harmonic mean of 22.8."]}, "run_times": {"this_property": ["r²SCAN single point with band energies, 5 runs (10 atoms, 7×7×7 k-mesh): from 14 s (bands at 320 k-points) to 87 s (bands at 1,241 k-points) on 16 vCPUs, summing to 2.7 min.", "BoltzTraP2, band interpolation and Boltzmann transport, 3 runs (10 atoms, 4 bands): from 7 s (424 irreducible k-points) to 11 s (1,241 irreducible k-points) on 4 vCPUs (AMD EPYC), summing to 26 s.", "Together these used 45 vCPU-minutes."]}}